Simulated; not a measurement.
{"formula": "Sr2Ni7", "space_group": "R-3m", "property": "relaxed structure and formation energy", "method": {"name": "r²SCAN", "program": "dft", "known_error": "On magnetic metals in our tests, it missed measured formation enthalpies by 0.08 eV per atom and volumes by 2% on average. Its competing phases and elements may have used any of our builds. Put on one zero, their energies agreed within 0.13 meV per atom in nine of ten, but about one magnetic run in fifty ended in another state."}, "notes": ["A learned potential took the relaxation's first steps, and DFT finished it. No distortion of lower symmetry was looked for, except any that an order of spins or orbitals brings, so the crystal may be unstable against one.", "The hull is built from a list of measured and predicted phases of these elements, in the same method. Most of those were relaxed by a learned potential and then loosely by DFT, which in a few left the potential's cell as it was.", "In our tests the cohesive energies of 22 transition metals missed by 0.4 eV per atom on average, and a compound carries its elements' errors in proportion.", "The states at the Fermi level are averaged over about 0.1 eV.", "A label such as Sr1 counts that element's sites, in the structure's order.", "Our list of phases has no other structure of this formula, so none was compared.", "r²SCAN can give a metal moments that are too large, or that the real one lacks, and can choose the wrong order."], "caution": "Some of these results are doubtful; see the notes after them.", "values": {"formation_energy_eV_per_atom": 0.037, "energy_above_hull_meV_per_atom": 64, "cohesive_energy_eV_per_atom": 3.98, "band_gap_eV": 0.0, "states_at_fermi_level_per_eV_per_atom": 0.73, "unenhanced_sommerfeld_coefficient_mJ_per_K2_per_mol_of_atoms": 1.72, "density_g_per_cm3": 7.22, "volume_Å3_per_atom": 14.97, "magnetic_order": "ferromagnetic", "kind_of_order_is_decided_in_this_method": false, "net_moment_μB_per_formula_unit": 2.9, "dimensions_of_bonding": 3, "is_polar": false, "nearest_neighbours_Å": {"Ni–Ni": 2.4, "Sr–Ni": 2.94}, "neighbours": {"Sr1": "12 Ni (6 at 2.95, 3 at 3.01 and 3 at 3.21 Å) and 4 Sr (3 at 3.23 and 1 at 3.50 Å)", "Sr2": "18 Ni (6 at 2.94, 6 at 3.14 and 6 at 3.24 Å) and 2 Sr at 3.50 and 3.69 Å", "Ni1": "6 Ni at 2.61 Å and 6 Sr at 3.01 Å [icosahedron]", "Ni2 and Ni3": "9 Ni (6 at 2.40 to 2.46 and 3 at 2.94 Å) and 3 Sr at 2.94 Å", "Ni4": "8 Ni (2 at 2.42, 2 at 2.46 and 4 at 2.54 Å) and 4 Sr at 3.14 Å [icosahedron]", "Ni5": "7 Ni at 2.40 to 2.61 Å and 5 Sr (2 at 2.95, 1 at 3.21 and 2 at 3.24 Å) [icosahedron]"}, "lowest_mixture_of_other_formulas": [{"formula": "Sr2Ni3", "space_group": "P-3m1", "share_of_atoms": 0.556, "formation_energy_eV_per_atom": -0.048, "structure_is_from": "OQMD"}, {"formula": "Ni", "share_of_atoms": 0.444}], "energy_above_that_mixture_meV_per_atom": 64}, "structure": {"cell": {"a": 5.083, "c": 36.136}, "sites": [["Sr", "6c", 0, 0, 0.3521], ["Sr", "6c", 0, 0, 0.449], ["Ni", "3a", 0, 0, 0], ["Ni", "6c", 0, 0, 0.1134], ["Ni", "6c", 0, 0, 0.2213], ["Ni", "9d", 0.5, 0, 0.5], ["Ni", "18h", 0.164, 0.836, 0.94]], "relaxed_in": "r²SCAN", "before_relaxation": {"source": "a calculated one from the Alexandria database", "space_group": "R-3m", "cell": {"a": 5.134, "c": 36.473}, "sites": [["Sr", "6c", 0, 0, 0.352], ["Sr", "6c", 0, 0, 0.4488], ["Ni", "3a", 0, 0, 0], ["Ni", "6c", 0, 0, 0.1133], ["Ni", "6c", 0, 0, 0.2213], ["Ni", "9d", 0.5, 0, 0.5], ["Ni", "18h", 0.1642, 0.8358, 0.9404]]}}, "notes_on_the_results": {"notes": ["The formation energy is relative to fcc Sr (ferromagnetic in r²SCAN, unlike the real metal; the moments lower that metal by about 8 meV per Sr atom) and ferromagnetic fcc Ni.", "The relaxed crystal is itself among the listed phases, one built by analogy with a form of Ca₂Ni₇.", "The magnetic order is undecided, since the lowest states are too close to rank with confidence."]}, "run_times": {"relaxation_and_ground_state": ["The learned potential PET-OMat, first guess at the structure, which DFT may not use (18 atoms): 9 s on 4 vCPUs (AMD EPYC).", "r²SCAN single point, 16 runs (18 atoms): from 9 s (121 k-points, light settings) to 59 s (121 k-points, spin-polarised, light settings) on 4 vCPUs (Intel Xeon), summing to 10 min.", "r²SCAN single point, 9 runs (spin-polarised): from 19 s (18 atoms, 144 k-points, light settings) to 2.6 min (36 atoms, 200 k-points) on 16 vCPUs, summing to 7.8 min.", "r²SCAN relaxation, 3 runs (spin-polarised, 4 steps): from 28 s (18 atoms, 169 k-points) to 2.0 min (36 atoms, 200 k-points) on 16 vCPUs (Intel Xeon), summing to 3.2 min.", "r²SCAN single point with band energies (18 atoms, 400 k-points, bands at 104 k-points, spin-polarised): 62 s on 16 vCPUs (Intel Xeon).", "Together these used 3.9 vCPU-hours."]}}